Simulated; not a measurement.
{"formula": "NaAgMoCl6", "space_group": "P-31c", "property": "refractive index and optical absorption", "method": {"name": "r²SCAN+U by independent particles, moved to HSE06's gap, without excitons, local fields, phonons or spin–orbit coupling", "program": "dft", "known_error": "We have no test on magnets, and in our tests on 54 other crystals with direct gaps over 1.2 eV, it missed the refractive index measured below the gap by 3% on average."}, "notes": ["In a magnet one shift for all transitions is crude, and those within an ion's own shell, which colour many such crystals, are missing.", "The onsets share the error of HSE06's gap. In our one test on a magnet of a 4d or 5d metal HSE06's gap was about 2 eV wider than the measured one, and in 44 magnetic insulators of 3d metals it missed by 0.7 eV on average.", "The remaining notes are on the crystal's structure and ground state.", "The gap in r²SCAN+U may be too narrow, but a U on Mo or W can also open a gap in a crystal that is really a metal.", "r²SCAN+U can choose the wrong magnetic order, or give one to a crystal that really has none."], "caution": "The crystal's structure or ground state is in some doubt; see the notes after the results.", "values": {"refractive_index_at_long_wavelengths": 2.04, "electronic_permittivity": 4.18, "refractive_index_at_589_nm": 2.22, "refractive_index_at_589_nm_by_polarisation": {"across c": 2.17, "along c": 2.31}, "birefringence_at_long_wavelengths": 0.028, "birefringence_at_589_nm": 0.14, "abbe_number": null, "onset_of_direct_absorption_at_1_per_μm_eV": 1.49, "onset_above_band_gap_eV": 0.2, "onset_of_direct_absorption_at_10_per_μm_eV": 3.04, "direct_absorption_at_589_nm_per_μm": 2.5, "efficiency_of_an_ideal_solar_cell_0.5_μm_thick_by_direct_absorption_percent": 23.7}, "structure": {"cell": {"a": 6.635, "c": 11.511}, "sites": [["Na", "2c", "1/3", "2/3", 0.25], ["Ag", "2b", 0, 0, 0], ["Mo", "2d", "2/3", "1/3", 0.25], ["Cl", "12i", 0.0388, 0.3697, 0.6287]], "relaxed_in": "r²SCAN+U (U = 2.7 eV on Mo)", "starting_structure": "a calculated one from the Alexandria database"}, "ground_state": {"method": "r²SCAN+U", "program": "dft", "energy_above_hull_meV_per_atom": 33, "magnetic_order": "ferromagnetic", "kind_of_order_is_decided_in_this_method": false}, "notes_on_the_results": {"notes": ["Every transition is moved up by 0.63 eV, which makes the least direct gap 1.31 eV, as in HSE06. The band gap in HSE06 is 1.29 eV, and without phonons nothing is absorbed between the two.", "The transition across r²SCAN+U's least direct gap, at Γ, is forbidden or nearly so: its Kane energy 2|p|²/m is under 0.01 eV. The first transition at that point whose mean Kane energy is 1 eV or more lies 1.46 eV higher.", "Some polarisation reaches 1 per μm at 1.46 eV, and at 1.69 eV all of them do, a spread of 0.22 eV. By axis, it is first reached at 1.69 eV across c and 1.46 eV along c. In between, the strongest absorption falls back to 1.7 per μm, at 1.66 eV.", "Up to 8 eV, the mean ε₂, smoothed by 0.1 eV, has 5 peaks, of which the lowest in energy and the most prominent are 1.1 at 2.5 eV, 3.1 at 4.1 eV, 3.4 at 5.0 eV and 3.2 at 7.4 eV.", "Light of 589 nm lies above the direct gap, so the index there is the real part of a complex one, which we haven't tested and which can change fast with the wavelength. The mean index doesn't rise from 656 nm to 486, where it is 2.14 and 2.11, so it has no Abbe number.", "Sunlight (AM1.5G) offers 36.1 mA/cm² above the band gap of 1.29 eV, of which a film 500 nm thick on a mirror, with no reflection at its front, absorbs 26.1. With only the radiative loss of a perfect absorber with that gap, a film's efficiency would be 23.7%.", "The remaining notes are on the crystal's structure and ground state.", "The magnetic order is undecided, since the lowest states are too close to rank with confidence.", "The gap depends on the order: in r²SCAN+U and on the same k-points, another state, with opposed spins and no net moment, has a gap that is 0.20 eV wider."]}, "run_times": {"this_property": ["HSE06 single point (18 atoms, 32 k-points, spin-polarised): 55 s on 16 vCPUs (Intel Xeon).", "r²SCAN+U single point with independent-particle optics (18 atoms, 144 k-points, 177 bands, k·p interpolation between the k-points, spin-polarised): 64 s on 16 vCPUs (Intel Xeon).", "r²SCAN+U single point with independent-particle optics (18 atoms, 144 k-points, 1 k-point for the optics, 37 empty bands, spin-polarised): 19 s on 16 vCPUs (AMD EPYC).", "Together these used 37 vCPU-minutes."]}}